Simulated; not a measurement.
{"formula": "MnAl2I6Br2", "space_group": "C2/m", "property": "refractive index and optical absorption", "method": {"name": "r²SCAN+U+rVV10 by independent particles, moved to HSE06's gap, without excitons, local fields, phonons or spin–orbit coupling", "program": "dft", "known_error": "We have no test on magnets, and in our tests on 54 other crystals with direct gaps over 1.2 eV, it missed the refractive index measured below the gap by 3% on average."}, "notes": ["In a magnet one shift for all transitions is crude, and those within an ion's own shell, which colour many such crystals, are missing. Local fields would lower the index and the absorption most for light polarised perpendicular to its chains. If p, d or f levels of I form a band edge, spin–orbit coupling mixes them, which can brighten a weak or forbidden transition, though not one that parity forbids, and can shrink the spread between polarisations.", "Spin–orbit coupling, which is left out, narrows the band gap by an estimated 0.09 eV, and may move the onsets by as much.", "The onsets share the error of HSE06's gap. We have no test on such magnets, and in our tests on 44 magnetic insulators of 3d metals HSE06 missed the measured gap by 0.7 eV on average.", "The remaining notes are on the crystal's structure and ground state.", "In our tests on five chlorides and bromides, the gap in r²SCAN with a U was up to 1.5 eV too narrow.", "r²SCAN+U+rVV10 can choose the wrong magnetic order, or give one to a crystal that really has none."], "values": {"refractive_index_at_long_wavelengths": 1.94, "electronic_permittivity": 3.77, "refractive_index_at_589_nm": 2.0, "refractive_index_at_589_nm_by_polarisation": {"at 29° from a": 1.97, "along b": 1.98, "at 20° from c": 2.05}, "birefringence_at_long_wavelengths": 0.066, "birefringence_at_589_nm": 0.076, "abbe_number": 23, "onset_of_direct_absorption_at_1_per_μm_eV": 4.22, "onset_above_band_gap_eV": 0.45, "onset_of_direct_absorption_at_10_per_μm_eV": 4.59, "direct_absorption_at_589_nm_per_μm": 0, "efficiency_of_an_ideal_solar_cell_0.5_μm_thick_by_direct_absorption_percent": 0.0}, "structure": {"cell": {"a": 12.924, "b": 9.865, "c": 6.843, "beta": 99.04}, "sites": [["Mn", "2a", 0, 0, 0], ["Al", "4i", 0.1983, 0, 0.6706], ["I", "4i", 0.1944, 0, 0.2956], ["I", "8j", 0.0975, 0.2031, 0.7827], ["Br", "4i", 0.3708, 0, 0.8047]], "relaxed_in": "r²SCAN+U+rVV10 (U = 1.7 eV on Mn)", "starting_structure": "a calculated one from the Open Quantum Materials Database"}, "ground_state": {"method": "r²SCAN+U+rVV10", "program": "dft", "energy_above_hull_meV_per_atom": 16, "magnetic_order": "antiferromagnetic"}, "notes_on_the_results": {"notes": ["Every transition is moved up by 0.57 eV, which makes the least direct gap 3.94 eV, as in HSE06. The band gap in HSE06 is 3.78 eV, and without phonons nothing is absorbed between the two.", "The transition across r²SCAN+U+rVV10's least direct gap is forbidden or nearly so: its Kane energy 2|p|²/m is under 0.01 eV. The first transition at that point whose mean Kane energy is 1 eV or more lies 0.47 eV higher.", "Some polarisation reaches 1 per μm at 4.20 eV, and at 4.34 eV all of them do, a spread of 0.14 eV. The first polarisation lies at 44° from c and the last at 23° from a, 79° apart.", "Up to 11 eV, the mean ε₂, smoothed by 0.1 eV, has a peak of 7.3 at 7.4 eV."]}, "run_times": {"this_property": ["HSE06 single point (22 atoms, 2×2×2 k-mesh, spin-polarised): 32 s on 32 vCPUs (Intel Xeon).", "r²SCAN+U+rVV10 single point with independent-particle optics (22 atoms, 48 k-points, 291 bands, k·p interpolation between the k-points, spin-polarised): 2.4 min on 16 vCPUs (AMD EPYC).", "r²SCAN+U+rVV10 single point with independent-particle optics (22 atoms, 48 k-points, 1 k-point for the optics, 66 empty bands, spin-polarised): 70 s on 16 vCPUs (AMD EPYC).", "Together these used 75 vCPU-minutes."]}}